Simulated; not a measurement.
{"formula": "Ag3ReBr2F6", "space_group": "C2/m", "property": "electric field gradients and quadrupole couplings", "method": {"name": "r²SCAN", "program": "dft", "known_error": "In our tests on 74 crystals, none a known magnet or with a U, 83 quadrupole couplings lay typically 10% from the measured ones, but small ones can be far off, and in four salts with nearly degenerate d orbitals Fe's Mössbauer splittings were mostly 1.6 to 3 times too large."}, "notes": ["The gradients are for atoms at rest. Vzz is the tensor's principal value of largest size. A coupling is the size of eQVzz/h, for the isotope's tabulated quadrupole moment Q (Stone, IAEA, INDC(NDS)-0833, 2021). A site's number counts its element's sites in the structure's order. The gradients are calculated with harder PAW data than usual, which can change the gradients at elements other than Re by about a tenth.", "Spin–orbit coupling is left out, which can move the gradients at and beside Re. In our tests it moved some heavy elements' by next to nothing, and Bi's in Bi₂Se₃ by over half.", "The gradients are those of the magnetic state, whose order, uneven filling of the orbitals or slight distortion can give a site a gradient or an asymmetry that the structure's symmetry forbids. Where it makes a site's atoms differ, the largest is given. An NQR line leaves out the hyperfine field of that order, which would split it.", "The remaining notes are on the crystal's structure and ground state.", "The magnetic orders were compared without spin–orbit coupling, which is strong on Re, and can change which is lowest.", "r²SCAN can choose the wrong magnetic order, or give one to a crystal that really has none."], "caution": "The crystal's structure or ground state is in some doubt; see the notes after the results.", "structure": {"cell": {"a": 13.75, "b": 7.13, "c": 4.591, "beta": 91.29}, "sites": [["Ag", "2a", 0, 0, 0], ["Ag", "4f", 0.25, 0.25, 0.5], ["Re", "2d", 0, 0.5, 0.5], ["Br", "4i", 0.1849, 0, 0.1354], ["F", "4i", 0.3823, 0, 0.7135], ["F", "8j", 0.0595, 0.311, 0.7309]], "relaxed_in": "r²SCAN", "starting_structure": "a calculated one from the Alexandria database"}, "values": {"sites": {"Ag1": {"Vzz_1e21_V_per_m2": -12.2, "asymmetry": 0.58}, "Ag2": {"Vzz_1e21_V_per_m2": -12.7, "asymmetry": 0.3}, "Re": {"Vzz_1e21_V_per_m2": 28.8, "asymmetry": 0.65, "Vzz_axis": "at 49° to its shortest bond (to F)", "isotope": "187Re", "quadrupole_coupling_size_MHz": 1352, "highest_NQR_line_MHz": 379}, "Br": {"Vzz_1e21_V_per_m2": 16.1, "asymmetry": 0.63, "isotope": "79Br", "quadrupole_coupling_size_MHz": 120, "highest_NQR_line_MHz": 63.9}, "F1": {"Vzz_1e21_V_per_m2": 9.95, "asymmetry": 0.29}, "F2": {"Vzz_1e21_V_per_m2": 9.26, "asymmetry": 0.72}}}, "ground_state": {"method": "r²SCAN", "program": "dft", "energy_above_hull_meV_per_atom": 0, "magnetic_order": "antiferromagnetic", "kind_of_order_is_decided_in_this_method": false}, "notes_on_the_results": {"notes": ["By Löwdin's projections, Re's d orbitals hold 4.44 electrons, and dxy + dx²−y² − (dxz + dyz)/2 − dz² is +0.48, with z along the axis of Vzz. These counts move charge from anions to cations, so they compare only between sites with like neighbours, and to about 0.03 electron. A positive imbalance makes Vzz more positive, but uneven p orbitals, which aren't counted, often outweigh it.", "The remaining notes are on the crystal's structure and ground state.", "The magnetic order is undecided, since the lowest states are too close to rank with confidence.", "The gap depends on the order: in r²SCAN and on the same k-points, another state, with a net moment of 2.0 μB per formula unit, has a gap that is 0.06 eV narrower.", "Without a U, the gap in r²SCAN of a compound with moments on an open d shell can be several times too narrow."]}, "run_times": {"this_property": ["r²SCAN single point with electric field gradients (24 atoms, 96 k-points, spin-polarised, 800 eV cutoff): 2.5 min on 16 vCPUs (Intel Xeon).", "r²SCAN single point (24 atoms, 96 k-points, spin-polarised): 56 s on 16 vCPUs (Intel Xeon).", "Together these used 54 vCPU-minutes."]}}